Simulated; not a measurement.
{"formula": "Na2CaUTe4", "space_group": "P2/m", "property": "orbital make-up of the electronic states", "method": {"name": "r²SCAN+rVV10, with Löwdin's projections of the states", "program": "our DFT code", "known_error": "In our tests on 61 crystals, our DFT code and VASP agreed within 0.05 eV on a centre and 1 point on a share nine times in ten, but another choice of orbitals often changes a share by 10 to 60% of itself, and typically moves a centre by 0.1 eV, or by 0.3 for an early metal's d and 0.7 for a metal's p."}, "notes": ["Our DFT code projects the states on free atoms' orbitals, made orthogonal by Löwdin's method, and our own script averages over energy, so counts and shares are approximate.", "A shell's centre is the mean energy of the middle 80% of its filled states, over all its element's atoms, and its marks are the means around their 10% and 90% points. Its count includes its share of the bonds, so a formally empty shell has one too.", "Energies are from the Fermi level, and states are counted down to −12 eV, or −17 for U 6d, Te 5s and Te 5p. A shell may have gaps between its marks, so its centre is a mean and needn't be a level. Weight in a distant band can pull a mark far out, and the centre too.", "In reality the 5f states of U are much changed by spin–orbit coupling and by correlation, which are left out, so their figures are only a rough guide.", "Densities of states are of both spins, and are converged to about 5%, except beside narrow peaks and in dips. Those at the Fermi level are averaged over about 0.1 eV, so beside a steep edge they take in its tail.", "The rest of the states lies in shells that aren't named, such as most elements' outer s, or in no orbital, as between the atoms. Most metals' empty p shells aren't projected on, so their neighbours' counts and shares take in part of that weight.", "The empty d shell of Ca is projected on for the shares, and not for the counts.", "The d shells of Ca and U are wide enough to take in part of the neighbours' states, so their weight in the filled states and at the Fermi level can be too high.", "These states are calculated without spin–orbit coupling, which would split Te 5p.", "The remaining notes are on the crystal's structure and ground state.", "A partly filled 5f shell has several states in r²SCAN, and a calculation can end in one that is up to 0.1 eV per atom above the lowest, with another gap and another ranking of the magnetic orders. In our tests, r²SCAN's volumes for metals with moments on uranium ran from 4% too small to 7% too large.", "DFT can miss strong correlation in the 5f bands of uranium, so the real states at the Fermi level may be quite different.", "r²SCAN+rVV10 can give a metal moments that are too large, or that the real one lacks, and can choose the wrong order."], "caution": "The crystal's structure or ground state is in some doubt; see the notes after the results.", "values": {"filled_shells": {"U 6d": {"electrons_per_atom": 2.4, "centre_eV": null, "lower_mark_eV": null, "upper_mark_eV": -1.8}, "U 5f": {"electrons_per_atom": 2.9, "centre_eV": -1.13, "lower_mark_eV": -2.1, "upper_mark_eV": -0.5}, "Te 5s": {"electrons_per_atom": 1.7, "centre_eV": -10.72, "lower_mark_eV": -11.2, "upper_mark_eV": -10.0}, "Te 5p": {"electrons_per_atom": 4.8, "centre_eV": -2.28, "lower_mark_eV": -3.5, "upper_mark_eV": -1.3}}, "states_at_the_fermi_level_per_eV_per_atom": 0.27, "mean_states_per_eV_per_atom_in_ranges_from_the_fermi_level": {"−1.5 to 0 eV": 0.5, "−0.3 to 0 eV": 0.12, "0 to 0.3 eV": 0.36, "0 to 1.5 eV": 0.69}, "shares_at_the_fermi_level_percent": {"U 5f": 71, "Te 5p": 20, "Ca 3d": 3, "U 6d": 3, "Te 5s": 1, "the rest": 2}, "states_at_the_fermi_level_per_eV_per_atom_of_its_element": {"Ca 3d": 0.065, "U 6d": 0.057, "U 5f": 1.55, "Te 5s": 0.004, "Te 5p": 0.11}}, "structure": {"cell": {"a": 7.701, "b": 4.488, "c": 7.809, "beta": 109.12}, "sites": [["Na", "1a", 0, 0, 0], ["Na", "1e", 0.5, 0.5, 0], ["Ca", "1f", 0, 0.5, 0.5], ["U", "1g", 0.5, 0, 0.5], ["Te", "2m", 0.2561, 0, 0.737], ["Te", "2n", 0.2616, 0.5, 0.2629]], "relaxed_in": "r²SCAN+rVV10", "starting_structure": "a calculated one from the Alexandria database"}, "ground_state": {"method": "r²SCAN+rVV10", "program": "our DFT code", "energy_above_hull_meV_per_atom": 10, "magnetic_order": "ferromagnetic", "kind_of_order_is_decided_in_this_method": false}, "notes_on_the_results": {"notes": ["Part of U 6d lies far down, among the s bands, which pull its lower mark down to −10.8 eV, and can pull its centre too, which comes out at −3.64 eV, so neither is given as a value.", "Within 1.5 eV of the Fermi level the density of states, per eV and atom and averaged over about 0.1 eV, is highest (2.15) at +1.40 eV. Within 1.5 eV of the Fermi level it is lowest (0.066) at −0.30 eV.", "The remaining notes are on the crystal's structure and ground state.", "The ground state's moments on uranium are the spins alone, without the orbital moments that spin–orbit coupling brings. The real moments on uranium, and their order, may be quite different, and in many such metals they vanish.", "The magnetic order is undecided, since the lowest states are too close to rank with confidence."]}, "run_times": {"this_property": ["Our DFT code, r²SCAN+rVV10 single point with density of states, 2 runs (8 atoms, 200 k-points, 1,215-point k-mesh for the density of states, spin-polarised): 3.5 min each on 16 vCPUs (Intel Xeon).", "Of these, the runs added for the analysis of the shells (methods run: r²SCAN+rVV10) used 56 vCPU-minutes.", "Of these, the runs added for the analysis of the Fermi level (methods run: r²SCAN+rVV10) used 55 vCPU-minutes.", "A calculation may also rest on runs that weren't added for it."]}}